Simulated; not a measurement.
{"what": "the N 1s XPS line, atom by atom", "series": ["the N 1s line in this stack, by the atom's bonds and depth, with typical atoms of the commonest and the most unlike bondings"], "stack": "orthorhombic Hf₀.₅Zr₀.₅O₂ between TiN(111) electrodes", "model": "The clean cell has 356 atoms and an area of 160 Å², with sides of 15.2 and 10.5 Å. It repeats the electrode and the oxide with no vacuum, so it's a shorted capacitor with two interfaces, whose outer planes of metal are 17.9 Å apart. The electrode is 7 atomic planes of rock-salt TiN(111), ending in Ti. It's strained by +1.6% and +1.3% in the plane, to fit the oxide, which has r²SCAN's lattice. The oxide has its exact formula, with no further oxygen for the electrode. Its interior is polarised across the layers, from interface 2 towards interface 1, and its planes of Hf and Zr alternate. From interface 1 to 2, its planes of 12 cations have 12, 24, 24, 24, 24, 24 and 12 O atoms before, between and after them. The learned potential PET-MAD annealed its faces from 2200 K, with springs that kept the electrode whole and the layers from mixing. r²SCAN took the lowest of 3 such stacks, tried 28 local disturbances on it (none of the last round lowered it by over 0.06 eV), and relaxed its atoms and period. It is one model, and a real interface has many structures.", "method": "XPS binding energies by ΔSCF in VASP 6.6.1, with plane waves to 420 eV and PAW potentials, in the meta-GGA r²SCAN, the meta-GGA LAK and the GGA PBEsol, each self-consistent. A binding energy is the total energy with one core electron taken from one atom, less the ground state's, with the atoms held. The valence electrons relax about the hole. The hole is spherical and has no spin, and the other core electrons are frozen, so there are no multiplets, spin–orbit splittings, satellites or widths. The structures were relaxed beforehand in our DFT code's r²SCAN. The runs have the one k-point (¼, ¼, 0), 0.2 eV of Gaussian smearing and no spin. The electron goes to the Fermi level, so the cell stays neutral. The hole's periodic images are removed by this study's own model of a Gaussian charge between grounded plates, with the oxide's calculated optical permittivity. The metal's electrons screen the hole, partly on its own atom, whose gain is counted in the bands within about 1 eV of the Fermi level. Holes are made only in the metal and within about 5.5 Å of it, since in so small a cell a further one and its images can pull the oxide's conduction band down to the Fermi level. The PAW files are Hf_sv_GW, N, O, Ti_sv and Zr_sv. Where mixing didn't settle, a run went on by direct minimisation, and any error from FEXCP is that first try's.", "known_errors": "Against measurements, this study's HSE06 values (r²SCAN's at metals) were off on average by 0.32 eV (28.4%) in 55 shifts of atoms at interfaces or defects (with the right sign in 50 of the 51 of 0.3 eV or more), 0.33 eV (12.1%) in 16 shifts between layers (with the right sign in 16 of the 16 of 0.3 eV or more) and 0.42 eV (42% of a typical shift of 1 eV) in 38 lines counted from another element's or from a metal's Fermi level. Our marks are 25% with nine right signs in ten for each of the first two groups, and 0.5 eV for the third. By those, the first misses. Without GeO₂'s values, whose miss led us to change Ge's PAW file, the first group was 0.29 eV (26.6%) off, and the first misses. 49 more measured values have no calculated one. A measured peak's assignment to a bonding is itself often inferred, and some were measured on another shell, as Ga's and Ge's 3d. As a test of the frozen core, HSE06's shifts between gas molecules were set against all-electron ΔSCF in PySCF: N 1s was, on average over 5 shifts, 0.07 eV (2%) off. The oxide's binding energies include this model's interface dipole, and are probably too high: against 18 measurements, such stacks' barriers for electrons in our DFT code's HSE06 were 0.8 eV off on average (25%) with oxidised interfaces and 1.3 eV (42%) with stoichiometric ones, mostly too low. In r²SCAN, in two stacks on Ru, a 4 × 4 mesh of k-points lowered the metal's line by 0.12 to 0.13 eV, which can be most of a metal atom's shift, and six of the oxide's by up to 0.06 eV (6% of a shift of 1 eV). In four stacks, twice the area moved eight of the oxide's lines by −0.07 to +0.12 eV. It raised most those whose hole draws part of an electron into the oxide, as happens where the barrier is low. ", "notes": ["With spin, our DFT code's r²SCAN gives some of the clean stack's atoms moments of up to 0.3 μB, which these runs lack."], "conventions": "A shift is positive where the binding energy is higher, and counts from a layer's mean line in the clean stack: N 1s from that of the electrode. A mean line is that of the layer's regular inner atoms, with their mean initial state and the mean screening of up to three of them. In the oxide they are those 3 to 5.5 Å from the metal, which screens them more than it would a thick film, and so unevenly that this zero is uncertain by a few tenths of an eV. A shift's initial-state part is that of the core's Kohn–Sham level in the ground state, and its final-state part is the rest, which comes from how the hole is screened. Each binding energy is calculated as a difference from the same line in a gas, and put on an absolute scale by the measured N 1s at 405.56 eV in NH₃ (as given in Huang, J. Chem. Theory Comput., 20, 7990, 2024). A shift uses no measured value. Bader charges are our DFT code's, in r²SCAN, without the hole. Atoms keep their numbers in the clean stack. A depth counts from the plane that divides two layers, which an interface's own atoms can lie on either side of.", "mean_lines": [{"line": "N 1s", "layer": "electrode", "inner_atoms": 20, "of_which_a_hole_counts_in_the_mean": 1, "shift_eV": "the zero", "N 1s binding energy from the Fermi level, eV": {"r²SCAN": 397.06, "LAK": 396.99, "PBEsol": 397.32}, "standard_deviation_of_their_initial_state_shifts_in_PBEsol_eV": 0.02}], "atoms_with_a_hole": [{"atom": "N61", "place": "3.5 Å into the electrode from the electrode's outer plane at interface 1", "bonds_angstrom": {"Ti82": 2.131, "Ti41": 2.135, "Ti99": 2.15, "Ti44": 2.15, "Ti60": 2.162, "Ti83": 2.177}, "bader_charge": -1.81, "N 1s shift, eV": {"r²SCAN": 0.01, "LAK": 0.0, "PBEsol": 0.0}, "parts_of_PBEsol's_shift_eV": {"initial_state": 0.0, "final_state": 0.0}, "N 1s binding energy from the Fermi level, eV": {"r²SCAN": 397.07, "LAK": 396.99, "PBEsol": 397.32}}, {"atom": "N24", "place": "1.2 Å into the electrode from the electrode's outer plane at interface 2", "bonds_angstrom": {"Ti6": 2.05, "Ti7": 2.061, "Ti2": 2.079, "Ti45": 2.107, "Ti42": 2.108, "Ti46": 2.145}, "bader_charge": -1.88, "N 1s shift, eV": {"r²SCAN": 0.48, "LAK": 0.48, "PBEsol": 0.45}, "parts_of_PBEsol's_shift_eV": {"initial_state": 0.32, "final_state": 0.13}, "N 1s binding energy from the Fermi level, eV": {"r²SCAN": 397.54, "LAK": 397.47, "PBEsol": 397.77}}], "agreement_of_the_functionals_on_those_shifts": {"margin": 0.1, "all methods": {"on_each_atom's_sign": {"agree": 1, "disagree": 0, "too_close_to_tell": 1}, "on_each_pair's_order": {"agree": 1, "disagree": 0}}, "LAK against r²SCAN": {"on_each_atom's_sign": {"agree": 1, "disagree": 0, "too_close_to_tell": 1}, "on_each_pair's_order": {"agree": 1, "disagree": 0}, "mean_difference": -0.005, "mean_absolute_difference_as_percent_of_the_mean_size": 2.0, "mean_absolute_difference_in_changes_between_atoms_as_percent_of_their_mean_size": 2.1}, "PBEsol against r²SCAN": {"on_each_atom's_sign": {"agree": 1, "disagree": 0, "too_close_to_tell": 1}, "on_each_pair's_order": {"agree": 1, "disagree": 0}, "mean_difference": -0.02, "mean_absolute_difference_as_percent_of_the_mean_size": 8.2, "mean_absolute_difference_in_changes_between_atoms_as_percent_of_their_mean_size": 4.3}}, "PBEsol's initial-state shifts of all the N atoms, with no hole": [{"layer": "electrode", "bonded_to": "six Ti", "atoms": 60, "mean_eV": 0.21, "range_eV": [-0.03, 0.43]}], "median minutes for one hole on 32 CPUs, with each functional starting from the last one's orbitals": {"PBEsol": 24.8, "r²SCAN": 18.1, "LAK": 35.3}, "run_times": ["single points of the ground state in VASP, in PBEsol, then r²SCAN, then LAK (356 atoms): 5,286 s on 32 vCPUs (AMD EPYC).", "single points with a core hole in VASP, in PBEsol, then r²SCAN, then LAK, 2 runs (356 atoms): 3,851 to 5,532 s each on 32 vCPUs (AMD EPYC, Intel Xeon)."]}